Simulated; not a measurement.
{"formula": "NaBi2ScO6", "space_group": "R3", "property": "relaxed structure and formation energy", "method": {"name": "r²SCAN", "program": "dft", "known_error": "On oxides and halides in our tests, it missed measured formation enthalpies by 0.07 eV per atom and volumes by 1% on average. Its competing phases and elements may have used any of our builds. Put on one zero, their energies agreed within 0.13 meV per atom in nine of ten, but about one magnetic run in fifty ended in another state."}, "notes": ["A learned potential took the relaxation's first steps, and DFT finished it. No distortion of lower symmetry was looked for, except any that an order of spins or orbitals brings, so the crystal may be unstable against one.", "The values with spin–orbit coupling rest on a further run, with no atom moved. All the others leave it out. In our tests on four compounds of Pb, formation energies lay 0.12 eV per atom below measured enthalpies on average without the coupling, and 0.03 below with it.", "The hull is built from a list of measured and predicted phases of these elements, in the same method. Most of those were relaxed by a learned potential and then loosely by DFT, which in a few left the potential's cell as it was.", "In our tests the cohesive energies of 22 transition metals missed by 0.4 eV per atom on average, and a compound carries its elements' errors in proportion.", "Without spin–orbit coupling, which lowers free atoms of Tl, Pb, Bi and Po, the cohesive energy is too high.", "A label such as Bi1 counts that element's sites, in the structure's order.", "Our list of phases has no other structure of this formula, so none was compared.", "The gap in r²SCAN is typically 20 to 30% too narrow, by our tests."], "values": {"formation_energy_eV_per_atom": -1.889, "energy_above_hull_meV_per_atom": 36, "cohesive_energy_eV_per_atom": 4.56, "band_gap_eV": 1.12, "gap_is_direct": true, "least_direct_gap_eV": 1.12, "density_g_per_cm3": 6.88, "volume_Å3_per_atom": 14.04, "magnetic_order": "none", "formation_energy_with_spin_orbit_eV_per_atom": -1.792, "band_gap_with_spin_orbit_eV": 1.08, "least_direct_gap_with_spin_orbit_eV": 1.08, "dimensions_of_bonding": 3, "is_polar": true, "nearest_neighbours_Å": {"Sc–O": 2.08, "Bi–O": 2.09, "Na–O": 2.34}, "neighbours": {"Na": "6 O (3 at 2.34 and 3 at 2.56 Å) [NaO₆ octahedron, angles 69 to 107°]", "Bi1": "6 O (3 at 2.09 and 3 at 2.17 Å) [BiO₆ octahedron, angles 80 to 99°]", "Bi2": "6 O (3 at 2.32 and 3 at 2.42 Å) [BiO₆ octahedron, angles 72 to 102°]", "Sc": "6 O (3 at 2.08 and 3 at 2.18 Å) [ScO₆ octahedron, angles 80 to 102°]", "O1": "1 Sc at 2.08 Å, 2 Bi at 2.17 and 2.32 Å and 1 Na at 2.56 Å", "O2": "2 Bi at 2.09 and 2.42 Å, 1 Sc at 2.18 Å and 1 Na at 2.34 Å"}, "shortest_distances_of_other_pairs_Å": {"Bi–Sc": 3.22, "Na–Bi": 3.3, "Na–Sc": 3.98}, "lowest_mixture_of_other_formulas": [{"formula": "Bi4O7", "space_group": "P-1", "share_of_atoms": 0.367, "formation_energy_eV_per_atom": -1.197, "structure_is_from": "the Materials Project"}, {"formula": "Sc2O3", "space_group": "Ia-3", "share_of_atoms": 0.25, "formation_energy_eV_per_atom": -3.857, "structure_is_from": "the Materials Project"}, {"formula": "NaBiO3", "space_group": "R-3", "share_of_atoms": 0.25, "formation_energy_eV_per_atom": -1.276, "structure_is_from": "the Materials Project"}, {"formula": "Na3BiO4", "space_group": "P2/c", "share_of_atoms": 0.133, "formation_energy_eV_per_atom": -1.527, "structure_is_from": "the Materials Project"}], "energy_above_that_mixture_meV_per_atom": 36}, "structure": {"cell": {"a": 5.603, "c": 15.489}, "sites": [["Na", "3a", 0, 0, 0], ["Bi", "3a", 0, 0, 0.2128], ["Bi", "3a", 0, 0, 0.725], ["Sc", "3a", 0, 0, 0.5172], ["O", "9b", 0.021, 0.3812, 0.7912], ["O", "9b", 0.0643, 0.708, 0.2767]], "relaxed_in": "r²SCAN", "before_relaxation": {"source": "a calculated one from the Alexandria database", "space_group": "R3", "cell": {"a": 5.678, "c": 15.675}, "sites": [["Na", "3a", 0, 0, 0], ["Bi", "3a", 0, 0, 0.2139], ["Bi", "3a", 0, 0, 0.7254], ["Sc", "3a", 0, 0, 0.518], ["O", "9b", 0.0186, 0.3784, 0.7924], ["O", "9b", 0.068, 0.7074, 0.2782]]}}, "notes_on_the_results": {"notes": ["Through its 6 O, Na shares a face with 1 Bi, edges with 3 Bi, and corners with 3 Bi and 6 Sc. Through its 6 O, Bi1 shares a face with 1 Na, edges with 3 Sc, and corners with 3 Na and 6 Bi (Bi–O–Bi 128 to 142°). Through its 6 O, Bi2 shares a face with 1 Sc, edges with 3 Na, and corners with 6 Bi (Bi–O–Bi 128 to 142°) and 3 Sc. Through its 6 O, Sc shares a face with 1 Bi, edges with 3 Bi, and corners with 6 Na and 3 Bi.", "The formation energy is relative to bcc Na, rhombohedral Bi, hcp Sc (ferromagnetic in r²SCAN, unlike the real metal; the moments lower that metal by about 40 meV per Sc atom) and O₂ molecules.", "No moments survive from a start with parallel spins.", "The band gap is direct, at the zone-boundary point k = (0, 0, 1.5). The valence bands are as high at a point near k = (0.08, 0.08, 1.5), to within 0.01 eV. Here k is in the reciprocal axes of the conventional cell."]}, "run_times": {"relaxation_and_ground_state": ["The learned potential PET-MAD, first guess at the structure, which DFT may not use (10 atoms): 11 s on 4 vCPUs (Intel Xeon).", "r²SCAN single point, 3 runs (10 atoms): from 12 s (50 k-points) to 23 s (320 k-points) on 4 vCPUs (Intel Xeon), summing to 52 s.", "r²SCAN relaxation (10 atoms, 4×4×4 k-mesh, 9 steps): 23 s on 4 vCPUs (Intel Xeon).", "r²SCAN single point with band energies, 2 runs (10 atoms, 4×4×4 k-mesh): 21 s (bands at 60 k-points) and 26 s (bands at 90 k-points) on 4 vCPUs (Intel Xeon).", "r²SCAN+SOC single point with band energies (10 atoms, 50 k-points, bands at 9 k-points): 28 s on 4 vCPUs (Intel Xeon).", "Together these used 11 vCPU-minutes."]}}